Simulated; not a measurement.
{"formula": "MnGeO3", "space_group": "R-3", "property": "magnetic ordering temperature, exchange couplings and magnons", "method": {"name": "r²SCAN linear response, with a classical Monte Carlo", "program": "The DFT code and UppASD 6.0.2"}, "notes": ["The spins are turned slightly, with all the electrons free to relax, and the energy is mapped on E = −Σ J e·e over pairs of unit vectors, so a positive J favours parallel spins.", "The magnons are from linear spin-wave theory without anisotropy.", "The response leaves out the U with which the crystal was relaxed.", "The Curie–Weiss temperature is much rougher than an ordering temperature, and can have the wrong sign where couplings compete.", "A coupling's neighbours are the number of such pairs that an atom of its first site has, on average.", "With the same couplings, quantum spins S would have mean-field and Curie–Weiss temperatures (S + 1)/S times as large as these classical ones.", "The remaining notes are on the crystal's structure and ground state.", "The measured crystal that matches it was made under high pressure, and may be only metastable at normal pressure.", "In our tests on oxides of divalent Mn or Ni, the gap in r²SCAN with a U was mostly too narrow, by up to 1.8 eV.", "r²SCAN+U can choose the wrong magnetic order, or give one to a crystal that really has none."], "structure": {"cell": {"a": 5.021, "c": 14.395}, "sites": [["Mn", "6c", 0, 0, 0.1363], ["Ge", "6c", 0, 0, 0.3427], ["O", "18f", 0.0128, 0.3824, 0.9261]], "relaxed_in": "r²SCAN+U (U = 1.7 eV on Mn)", "starting_structure": "a measured one from the Crystallography Open Database"}, "values": {"neel_temperature_K": 115, "mean_field_temperature_K": 203, "curie_weiss_temperature_K": -241, "model_keeps_the_order": true, "magnon_bandwidth_meV": 21, "fastest_magnon_speed_km_per_s": 7.2, "slowest_magnon_speed_km_per_s": 4.0, "mean_spins_with_what_they_induce_μB": {"Mn": 4.97}, "chief_couplings": [{"pair": "Mn–Mn", "distance_Å": 3.03, "neighbours": 3, "spins": "opposed", "J_meV": -16.6}, {"pair": "Mn–Mn", "distance_Å": 3.92, "neighbours": 1, "spins": "opposed", "J_meV": -1.1}, {"pair": "Mn–Mn", "distance_Å": 5.02, "neighbours": 6, "spins": "parallel", "J_meV": -0.35}, {"pair": "Mn–Mn", "distance_Å": 5.61, "neighbours": 6, "spins": "parallel", "J_meV": -0.45}, {"pair": "Mn–Mn", "distance_Å": 5.86, "neighbours": 3, "spins": "opposed", "J_meV": -0.49}, {"pair": "Mn–Mn", "distance_Å": 6.37, "neighbours": 3, "spins": "opposed", "J_meV": -1.2}, {"pair": "Mn–Mn", "distance_Å": 6.37, "neighbours": 3, "spins": "opposed", "J_meV": -0.4}, {"pair": "Mn–Mn", "distance_Å": 6.37, "neighbours": 3, "spins": "opposed", "J_meV": 0.0}]}, "measured": ["The measured magnetic order is antiferromagnetic, with neighbouring spins antiparallel within each layer, by neutron diffraction, on a powder (Tsuzuki et al., Journal of the Physical Society of Japan, 1974).", "The measured Weiss temperature is −245 K, by magnetic susceptibility, on a powder (Tsuzuki et al., Journal of the Physical Society of Japan, 1974).", "A real order can be non-collinear, or repeat over a longer distance than any of the few arrangements that are calculated.", "A measured Weiss temperature is the intercept of a fit, and depends on the range that is fitted and on the crystal field as well as on the exchange.", "Measured: Curie-Weiss temperature -245 K (ilmenite, fit above 300 K, magnetic susceptibility).", "Measured: Curie-Weiss temperature -310 K (ilmenite, fit below 300 K, magnetic susceptibility).", "Measured: Néel temperature 94 K (ilmenite, Mössbauer).", "Measured: Néel temperature 120 K (ilmenite, magnetic susceptibility)."], "ground_state": {"method": "r²SCAN+U", "program": "dft", "energy_above_hull_meV_per_atom": 0, "magnetic_order": "antiferromagnetic"}, "notes_on_the_results": {"notes": ["In this calculation it is an insulator.", "All of one atom's couplings add up to: Mn +52.6 meV. In such a sum each counts as positive where it favours this order. The model fades them out between 7 and 14 Å, and each sum is of the faded ones, though the chief couplings are given whole. In the model, parallel spins lie 57 meV per spin above this order, with the structure held.", "In the model this order is stable against every small turn, so no spiral, canting or other order lies lower.", "The response is on a k-mesh of 200 points, with a smearing of 0.05 eV.", "For Cr, Mn, Fe and Ni, r²SCAN's couplings are usually too strong (judging by Alaei et al., arXiv:2504.15764). Classical spins order too low, which partly hides that in the temperature."]}, "run_times": {"this_property": ["r²SCAN single point (10 atoms, 162 k-points, spin-polarised, light settings): 11 s on 4 vCPUs (AMD EPYC).", "r²SCAN single point with exchange couplings (10 atoms, 200 k-points, spin-polarised): 14 min on 4 vCPUs (Intel Xeon).", "UppASD, classical Heisenberg Monte Carlo temperature scan with the model's ground state and spin waves (2 spins and 227 couplings per cell, supercells of some thousands of spins): 1.7 min on 2 vCPUs (AMD EPYC).", "Together these used 59 vCPU-minutes."]}}